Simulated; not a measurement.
{"material": "amorphous SiO₂/largely crystalline HfO₂ with an oxide layer of 50% Sr and 50% Zr, at 10.9×10¹⁴ cations/cm²", "family": "thinner and thicker dipole layers between amorphous silica and largely crystalline hafnia", "design": {"dopant": "Zr", "codopant": "Sr", "share": 50, "cations": 12}, "added_cations_1e14_per_cm2": {"Sr": 5.44, "Zr": 5.44}, "method": "Learned potentials made this structure. NEP89 quenched the two films, and PET-MAD relaxed them, and then, with every mass set to 25 u, melted the middle of the stack at 5000 K, held it at 3200 K for 4.5 ps, cooled it to 1400 K in 9 ps and then to 100 K, and relaxed it. r²SCAN at 500 eV (PAW, Γ point, dipole correction) then relaxed it for up to 12 steps, towards 0.12 eV/Å. Atoms tagged 0 stayed where the potentials put them, and those tagged 2 moved as one body. The undoped stacks' and crystalline oxides' values were calculated beforehand in the DFT code, with the same PAW files. A threshold shift is the vacuum step of a blank, which is the same stack with a layer of HfO₂, less this stack's. The blank's layer has as many cations as this one. What HSE06 adds to the blank is taken from a blank with eight. No cell was tested for whether bonds still join the silica to the hafnia.", "check_against_measurements": "At this dose the method failed its check. With La, Al and Y, mean shifts from the blank were 0.37 V off, where predicting no shift gives 0.29, though the three came out in the measured order. From the stack with no layer, which wasn't the check's zero, they were 0.20 V off. The measured values were interpolated or scaled from other doses, and the other elements and quantities are unchecked at this one. Measured with Sr alone, in other stacks: the most negative of five caps of unknown dose (Kirsch et al., Applied Physics Letters, 2008), whose shifts were 0.25 to 0.6 V in size (Sivasubramani et al., VLSI Symposium 2007). No measured shift was compared for Zr.", "limits": "There is no silicon channel, gate metal or fixed charge, and the layer was put at the interface by hand. The potentials have no explicit long-range electrostatics. PET-MAD's energies favour large dipoles more than r²SCAN's do, so it probably exaggerates differences between layers. The slab's free faces can set its gap. The melt's height is fixed by an assumed volume for each oxide, which the added thickness mostly repeats.", "note": "This is one small glass. Its step scatters from glass to glass by 0.6 to 1.2 V, depending on the layer, so only the mean of many is a prediction. A state's shares are as the DFT code divides it among the atoms, and another division would give other shares.", "zero_of_the_shifts": "The blank only adds HfO₂ to HfO₂, which should shift nothing, yet its vacuum step lies 0.41 ± 0.05 V from that of the stack with no layer, for an unknown cause. So the zero of these shifts is unsure by about that much, and those from the blank were mostly more negative than the measured ones.", "threshold_shift_of_all_cells_V": {"mean": -0.906, "standard_error": 0.074, "cells": 127, "mean_from_the_stack_with_no_layer": -0.501}, "r2SCAN": {"vacuum_step_hafnia_less_silica_eV": -1.261, "slab_gap_eV": 4.256, "highest_filled_state_shares": {"O": 0.95, "Si": 0.02, "Hf": 0.0, "Zr": 0.02, "Sr": 0.01}, "lowest_empty_state_shares": {"O": 0.41, "Si": 0.0, "Hf": 0.58, "Zr": 0.01, "Sr": 0.01}, "threshold_shift_V": -0.677, "largest_force_left_eV_per_angstrom": 0.104, "dopants": {"Sr": {"effective_coordination_number": 5.72, "oxygen_bond_angstrom": 2.55, "share_of_its_oxygens_on_Si": 0.4, "share_of_its_oxygens_on_Hf": 0.4}, "Zr": {"effective_coordination_number": 5.53, "oxygen_bond_angstrom": 2.106, "share_of_its_oxygens_on_Si": 0.43, "share_of_its_oxygens_on_Hf": 0.39}}, "Si_O_Si_bridges": 41, "oxygens_on_one_Si": 14, "O_O_bonds": 0}, "structure_from_the_learned_potentials": {"cell_angstrom": [10.5, 10.5, 30.0], "elements": "O O Si O O O O Si O O O Si O O O Si O Si Si O O O O O O O Si O Si Si O O O Si O O Si O Si O Si O O O O Si O O Si O Si O O O O Si O O Si O O Si Si O O Si Si O Si Si O O O Hf O Hf O Hf Hf Hf Hf Hf O O O O O Hf O O O O O O O Hf O Hf O Hf O Hf O O Hf O Hf O Hf O O O Hf O O O O Hf O O O O O Hf O Hf Hf O O O Hf O Hf O O O O Hf O Hf O O O O O O Zr Sr O O Sr O Zr O O Sr Sr Sr O Zr Zr O O O O Sr O O O O Zr O O Zr", "tags": "011101100111100111110100110110010101000001100110000011000111101100001101111222121222221211121211222122211122121111222122121211211211111122222121111111111111111111111111111111", "positions_angstrom": [[8.967, 6.445, 8.052], [8.724, 7.19, 19.002], [1.772, 4.174, 11.918], [5.044, 6.593, 9.772], [9.405, 0.626, 7.938], [4.396, 5.528, 12.299], [9.204, 5.011, 10.192], [9.169, 3.607, 6.184], [5.308, 5.463, 5.225], [6.824, 5.434, 11.36], [0.537, 1.813, 16.79], [8.31, 6.014, 11.112], [0.934, 0.002, 13.964], [7.286, 8.563, 7.816], [1.901, 3.538, 7.465], [1.899, 10.099, 10.537], [8.546, 0.141, 10.464], [2.054, 4.356, 8.88], [9.695, 10.379, 9.329], [2.681, 9.325, 9.364], [4.008, 9.13, 7.305], [3.649, 4.66, 8.938], [6.119, 5.39, 7.657], [0.86, 5.498, 8.726], [2.874, 8.684, 13.775], [7.338, 0.46, 13.017], [3.455, 10.267, 8.301], [7.548, 2.352, 11.653], [1.317, 9.137, 13.262], [6.698, 5.622, 6.106], [3.082, 10.198, 5.143], [0.598, 0.376, 9.96], [2.336, 0.606, 7.477], [7.041, 10.407, 16.6], [7.866, 4.524, 5.758], [3.104, 0.588, 11.004], [9.377, 0.523, 6.312], [7.292, 7.122, 5.75], [1.704, 3.716, 5.863], [3.676, 7.601, 5.01], [1.979, 0.696, 5.882], [1.372, 9.091, 11.65], [8.034, 2.684, 14.49], [3.804, 6.419, 7.189], [4.608, 0.813, 8.823], [4.279, 2.493, 12.687], [5.937, 0.199, 10.855], [8.884, 2.026, 5.859], [8.414, 7.812, 8.727], [9.402, 3.874, 7.769], [4.685, 5.792, 8.38], [0.396, 0.261, 5.734], [1.774, 3.665, 10.35], [1.75, 5.784, 12.1], [2.661, 4.949, 5.3], [9.754, 5.168, 8.674], [0.123, 4.007, 5.501], [0.435, 3.861, 12.816], [7.372, 0.74, 11.364], [2.933, 3.362, 12.802], [7.991, 7.403, 10.246], [7.172, 8.71, 6.182], [7.183, 2.194, 13.267], [4.731, 2.462, 11.116], [8.358, 9.813, 5.813], [4.127, 9.036, 5.688], [3.829, 6.07, 5.607], [2.122, 2.226, 5.306], [5.46, 6.349, 11.369], [4.59, 1.01, 10.44], [5.762, 9.239, 5.516], [9.684, 8.811, 8.95], [3.673, 4.529, 21.34], [0.266, 3.27, 19.882], [3.788, 7.589, 17.352], [3.766, 9.464, 23.456], [0.265, 5.582, 24.936], [2.014, 1.627, 24.559], [3.871, 8.366, 19.213], [7.262, 4.22, 23.466], [5.557, 5.768, 20.776], [2.015, 6.879, 24.564], [9.005, 5.63, 22.984], [7.267, 8.027, 24.99], [9.002, 0.379, 22.972], [0.264, 8.025, 24.986], [7.113, 5.142, 17.197], [0.264, 4.216, 23.461], [8.882, 9.797, 19.214], [3.676, 9.765, 21.391], [7.352, 9.665, 21.333], [5.517, 8.349, 23.175], [5.486, 9.691, 19.495], [2.013, 5.629, 22.98], [0.576, 9.875, 17.845], [0.04, 8.263, 19.178], [7.262, 2.774, 24.988], [7.264, 9.466, 23.456], [9.011, 3.103, 23.172], [8.901, 5.851, 20.792], [9.013, 8.349, 23.172], [0.263, 9.464, 23.457], [7.259, 0.332, 24.93], [0.242, 4.56, 21.393], [7.188, 8.513, 19.561], [0.399, 9.749, 20.994], [9.01, 1.629, 24.558], [5.512, 3.103, 23.174], [2.052, 0.467, 20.848], [5.516, 5.631, 22.982], [4.816, 5.638, 15.514], [2.832, 10.225, 19.01], [3.588, 3.378, 19.583], [7.201, 7.041, 21.025], [3.766, 0.33, 24.929], [2.016, 3.1, 23.169], [0.264, 2.773, 24.981], [9.014, 0.636, 20.858], [5.511, 0.38, 22.97], [3.765, 8.024, 24.986], [7.284, 4.524, 21.245], [2.014, 8.35, 23.172], [3.894, 6.997, 20.812], [5.516, 6.878, 24.568], [9.035, 6.356, 12.519], [2.299, 1.086, 17.556], [5.512, 1.625, 24.559], [9.379, 4.638, 19.139], [1.969, 7.619, 19.445], [0.256, 0.332, 24.929], [5.562, 0.507, 20.957], [6.679, 9.007, 17.37], [1.992, 6.085, 20.884], [1.927, 4.661, 19.353], [0.249, 7.064, 17.487], [4.057, 1.798, 20.68], [7.261, 5.583, 24.946], [9.013, 6.88, 24.568], [3.761, 2.772, 24.988], [3.764, 4.216, 23.463], [2.011, 0.377, 22.976], [7.858, 7.184, 15.856], [3.764, 5.582, 24.938], [8.567, 10.218, 15.966], [7.217, 1.616, 20.746], [10.121, 5.184, 15.455], [4.3, 10.047, 14.653], [7.721, 8.324, 13.704], [5.618, 7.647, 12.345], [5.247, 8.178, 14.949], [1.486, 8.513, 16.036], [0.088, 7.014, 20.886], [9.003, 5.998, 16.933], [2.185, 6.234, 14.722], [0.2, 1.803, 21.305], [7.345, 3.28, 19.011], [10.439, 2.147, 14.364], [2.383, 5.475, 16.963], [3.078, 10.462, 16.12], [9.533, 0.637, 17.534], [5.877, 6.988, 16.718], [9.411, 1.898, 19.162], [3.553, 2.718, 17.558], [5.219, 4.425, 19.248], [5.927, 0.381, 15.53], [5.904, 3.366, 15.942], [5.679, 2.906, 13.496], [5.741, 7.107, 18.949], [7.349, 1.21, 17.556], [0.282, 7.994, 13.808], [0.338, 5.904, 13.614], [1.833, 2.03, 19.408], [4.048, 1.048, 13.392], [4.015, 6.712, 13.883]]}, "structure_after_r2SCAN": {"cell_angstrom": [10.5, 10.5, 30.0], "elements": "O O Si O O O O Si O O O Si O O O Si O Si Si O O O O O O O Si O Si Si O O O Si O O Si O Si O Si O O O O Si O O Si O Si O O O O Si O O Si O O Si Si O O Si Si O Si Si O O O Hf O Hf O Hf Hf Hf Hf Hf O O O O O Hf O O O O O O O Hf O Hf O Hf O Hf O O Hf O Hf O Hf O O O Hf O O O O Hf O O O O O Hf O Hf Hf O O O Hf O Hf O O O O Hf O Hf O O O O O O Zr Sr O O Sr O Zr O O Sr Sr Sr O Zr Zr O O O O Sr O O O O Zr O O Zr", "tags": "011101100111100111110100110110010101000001100110000011000111101100001101111222121222221211121211222122211122121111222122121211211211111122222121111111111111111111111111111111", "positions_angstrom": [[8.967, 6.445, 8.052], [8.64, 7.331, 18.846], [1.711, 4.208, 11.87], [5.05, 6.634, 9.732], [9.405, 0.626, 7.938], [4.346, 5.582, 12.216], [9.192, 5.014, 10.188], [9.169, 3.607, 6.184], [5.308, 5.463, 5.225], [6.797, 5.422, 11.325], [0.472, 1.924, 16.61], [8.282, 6.014, 11.095], [0.918, 0.041, 13.815], [7.286, 8.563, 7.816], [1.901, 3.538, 7.465], [1.881, 10.079, 10.498], [8.532, 0.192, 10.441], [2.049, 4.357, 8.874], [9.69, 10.39, 9.326], [2.663, 9.307, 9.331], [4.008, 9.13, 7.305], [3.64, 4.676, 8.951], [6.119, 5.39, 7.657], [0.86, 5.498, 8.726], [2.846, 8.736, 13.674], [7.37, 0.594, 12.973], [3.455, 10.267, 8.301], [7.501, 2.453, 11.55], [1.282, 9.146, 13.171], [6.698, 5.622, 6.106], [3.082, 10.198, 5.143], [0.591, 0.388, 9.951], [2.336, 0.606, 7.477], [6.974, 10.546, 16.459], [7.866, 4.524, 5.758], [3.086, 0.559, 10.983], [9.377, 0.523, 6.312], [7.292, 7.122, 5.75], [1.704, 3.716, 5.863], [3.676, 7.601, 5.01], [1.979, 0.696, 5.882], [1.332, 9.036, 11.567], [7.985, 2.85, 14.384], [3.804, 6.419, 7.189], [4.608, 0.813, 8.823], [4.24, 2.59, 12.6], [5.919, 0.264, 10.873], [8.884, 2.026, 5.859], [8.414, 7.812, 8.727], [9.402, 3.874, 7.769], [4.685, 5.792, 8.38], [0.396, 0.261, 5.734], [1.739, 3.645, 10.323], [1.661, 5.817, 12.002], [2.661, 4.949, 5.3], [9.754, 5.168, 8.674], [0.123, 4.007, 5.501], [0.391, 3.891, 12.786], [7.365, 0.828, 11.318], [2.894, 3.443, 12.767], [7.97, 7.403, 10.237], [7.172, 8.71, 6.182], [7.143, 2.323, 13.172], [4.646, 2.526, 11.021], [8.358, 9.813, 5.813], [4.127, 9.036, 5.688], [3.829, 6.07, 5.607], [2.122, 2.226, 5.306], [5.455, 6.37, 11.317], [4.558, 1.034, 10.429], [5.762, 9.239, 5.516], [9.674, 8.817, 8.974], [3.576, 4.675, 21.158], [0.192, 3.421, 19.71], [3.697, 7.688, 17.212], [3.681, 9.635, 23.275], [0.179, 5.753, 24.754], [1.928, 1.798, 24.378], [3.796, 8.503, 19.046], [7.176, 4.391, 23.285], [5.479, 5.921, 20.596], [1.929, 7.05, 24.383], [8.919, 5.801, 22.803], [7.181, 8.198, 24.809], [8.917, 0.55, 22.791], [0.179, 8.196, 24.805], [7.05, 5.263, 17.08], [0.178, 4.387, 23.28], [8.815, 9.939, 19.049], [3.601, 9.924, 21.216], [7.27, 9.82, 21.154], [5.432, 8.52, 22.994], [5.403, 9.828, 19.324], [1.928, 5.8, 22.799], [0.527, 10.013, 17.697], [-0.035, 8.406, 19.03], [7.176, 2.946, 24.807], [7.178, 9.636, 23.275], [8.925, 3.274, 22.991], [8.814, 6.01, 20.623], [8.928, 8.52, 22.991], [0.178, 9.636, 23.276], [7.173, 0.503, 24.749], [0.157, 4.72, 21.212], [7.114, 8.668, 19.393], [0.311, 9.915, 20.835], [8.924, 1.8, 24.377], [5.427, 3.274, 22.993], [1.979, 0.611, 20.668], [5.43, 5.802, 22.801], [4.786, 5.733, 15.404], [2.777, 10.374, 18.845], [3.509, 3.523, 19.419], [7.117, 7.198, 20.865], [3.68, 0.501, 24.748], [1.93, 3.271, 22.988], [0.179, 2.944, 24.8], [8.938, 0.793, 20.686], [5.426, 0.551, 22.789], [3.679, 8.195, 24.805], [7.206, 4.677, 21.063], [1.929, 8.521, 22.991], [3.825, 7.138, 20.644], [5.43, 7.05, 24.387], [8.987, 6.379, 12.501], [2.231, 1.215, 17.389], [5.426, 1.796, 24.378], [9.3, 4.791, 18.952], [1.894, 7.808, 19.338], [0.17, 0.503, 24.748], [5.483, 0.654, 20.778], [6.621, 9.143, 17.222], [1.911, 6.239, 20.709], [1.843, 4.81, 19.178], [0.215, 7.18, 17.392], [3.984, 1.944, 20.503], [7.175, 5.754, 24.765], [8.927, 7.051, 24.387], [3.675, 2.943, 24.807], [3.679, 4.387, 23.282], [1.926, 0.548, 22.795], [7.829, 7.282, 15.768], [3.678, 5.753, 24.757], [8.5, 10.363, 15.816], [7.137, 1.763, 20.579], [10.122, 5.275, 15.419], [4.262, 10.128, 14.537], [7.736, 8.411, 13.632], [5.635, 7.664, 12.287], [5.22, 8.275, 14.84], [1.503, 8.577, 15.959], [-0.006, 7.169, 20.727], [8.969, 6.098, 16.865], [2.166, 6.307, 14.598], [0.114, 1.978, 21.141], [7.266, 3.416, 18.861], [10.322, 2.094, 14.199], [2.35, 5.485, 16.774], [3.037, 10.57, 15.986], [9.47, 0.761, 17.387], [5.853, 7.086, 16.596], [9.34, 2.04, 18.993], [3.474, 2.866, 17.384], [5.135, 4.566, 19.073], [5.867, 0.518, 15.39], [5.845, 3.476, 15.829], [5.64, 3.021, 13.38], [5.674, 7.242, 18.789], [7.272, 1.344, 17.413], [0.242, 8.037, 13.762], [0.299, 5.943, 13.564], [1.756, 2.174, 19.236], [4.04, 1.136, 13.282], [4.007, 6.793, 13.789]]}, "run_times": ["melt and quench of 2 cells with the learned potential PET-MAD, 64 runs (174 atoms): 2,868 to 5,263 s each on 4 vCPUs (AMD EPYC, Intel Xeon).", "r²SCAN relaxation, 127 runs (174 atoms): 126 to 1,047 s each on 16 vCPUs (AMD EPYC, Intel Xeon).", "HSE06 single point, 4 runs (174 atoms): 421 to 773 s each on 16 vCPUs (AMD EPYC)."]}